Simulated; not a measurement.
{"formula": "Ca2PdAu3Zn4", "space_group": "P-4m2", "property": "optical response and colour of a metal", "method": {"name": "r²SCAN", "program": "dft", "known_error": "In our tests on 21 metals, its reflectance near 633 nm missed the measured one by 4 percentage points in the median, but by 19 to 28 in copper, TiN and AuAl₂, and in an earlier test by 38 in VN."}, "notes": ["The spectrum is that of independent particles, without local fields or spin–orbit coupling. The free electrons' damping isn't calculated, but taken as 0.1 eV. The transitions between bands are smeared by 0.1 eV, and their lifetimes, which would smooth peaks and dips, are left out.", "A reflectance is a flat surface's at normal incidence, and the colour is that of its mirror reflection in daylight. They and ε are means over polarisations. The film is free-standing and has that mean ε, and the sunlight is AM1.5G. The sphere is far smaller than the wavelength, and a value for a range is a mean over photon energy.", "r²SCAN puts the filled d bands of Au too high, so any transitions from them begin too low, in a true metal by some tenths of an eV.", "The lowest plasmon is taken as the first energy at which ε₁ rises through zero with an ε₂ under 2, or under 5 if that zero is sharp. The strongest peak of energy loss can lie far higher. Over 8 eV ε₁ often grazes zero, so the plasmon can be many eV wide, and another zero could have counted. Its energy hasn't been tested against measurement."], "structure": {"cell": {"a": 4.131, "c": 11.333}, "sites": [["Ca", "2g", 0, 0.5, 0.2487], ["Pd", "1a", 0, 0, 0], ["Au", "1b", 0.5, 0.5, 0], ["Au", "2g", 0, 0.5, 0.6434], ["Zn", "1c", 0.5, 0.5, 0.5], ["Zn", "1d", 0, 0, 0.5], ["Zn", "2g", 0, 0.5, 0.8665]], "relaxed_in": "r²SCAN", "starting_structure": "a calculated one from the Alexandria database"}, "values": {"unscreened_plasma_energy_of_free_electrons_eV": 4.82, "least_unscreened_plasma_energy_over_polarisations_eV": 4.58, "polarisation_of_plasmon_and_onset": "none, as they are those of the mean ε", "lowest_plasmon_eV": 8.59, "interband_onset_eV": null, "reflectance_percent": {"450 nm": 64, "550 nm": 71, "633 nm": 71, "650 nm": 72}, "permittivity_at_633_nm": {"ε1": -13, "ε2": 12}, "interband_ε2": {"0.5 eV": 121, "0.75 eV": 66, "1 eV": 37, "1.25 eV": 26, "1.5 eV": 18, "2 eV": 12, "3 eV": 5.9, "5 eV": 5.1}, "plasmonic_quality_−ε1/ε2_at_633_nm": 1.0, "colour_CIELAB": {"L*": 87, "a*": -1, "b*": 5, "C*": 5}, "sunlight_absorbed_by_an_opaque_piece_percent": 26, "daylight_through_a_10_nm_film_percent": 34, "width_of_hyperbolic_range_eV": 0.0, "absorption_of_a_small_sphere_in_water_um2_per_um3": {"400 to 700 nm": 26, "700 to 1350 nm": 3.6}, "mean_interband_ε2_from_800_to_2500_nm": 48}, "ground_state": {"method": "r²SCAN", "program": "dft", "energy_above_hull_meV_per_atom": 39, "magnetic_order": "none"}, "notes_on_the_results": {"notes": ["The free electrons' plasma energy is 4.82 eV (4.9 across c and 4.6 along c). With the transitions between bands, the lowest plasmon lies at 8.59 eV, where the mean ε₁ rises through zero and ε₂, with the free electrons' part, is 1.7.", "Up to 8 eV, the mean ε₂ of the transitions between bands has a local peak of 5.1 at 4.9 eV. It is already over 1 at 0.3 eV, the lowest energy that is looked at, so no onset is given. A clear window, in which it stays under 1 just above the plasmon, is looked for only where the plasmon lies under 5 eV.", "At 633 nm, by axis, ε is −9.9 + 13i across c and −18 + 10i along c. Depending on the polarisation, it reflects 66% across c and 81% along c, a contrast of 15 points.", "Between 0.5 and 5 eV, a small sphere of it in water absorbs with its most prominent peak at 3.68 eV, where its cross-section for each volume is 83 μm² per μm³ and ε is −3.0 + 4.4i for the polarisation that absorbs most. The sphere's plasmon needs ε₁ near −3.5 and a small ε₂.", "From 3.81 eV to 4.69 eV, ε₁ is negative for one polarisation and positive for another. But to count as hyperbolic it has to be larger in size than ε₂ in both, and no such range is 0.05 eV wide. Within that stretch it comes nearest at 4.24 eV, where ε is −1.6 + 4.1i across c and 1.9 + 5.2i along c."]}, "run_times": {"this_property": ["r²SCAN single point with independent-particle optics (10 atoms, 324 k-points, 162-point k-mesh for the optics, 148 bands, k·p interpolation between the k-points): 1.9 min on 4 vCPUs (AMD EPYC)."]}}